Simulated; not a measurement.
{"formula": "Sr4ScMoO8", "space_group": "P2/m", "property": "surface energy and band edges", "of": {"face": "(0 0 1)", "termination": "2 O, with 2 Sr at 0.19 Å beneath it as cut"}, "method": {"name": "r²SCAN+U (U = 2.7 eV on Mo) on a slab, with HSE06 for the band edges that are marked so", "program": "dft", "known_error": "Magnets with a gap are untested, and on ten faces of other crystals ionisation energies were on average 0.8 eV too low in r²SCAN and 0.4 eV off in HSE06, and up to 1.7 and 1.1 too low. No slab in those tests had a U."}, "notes": ["The slab was started in the crystal's magnetic order, and no other was tried at the face.", "The band edges are the crystal's own, and leave out the face's states in the gap.", "The moments are sizes, for each element's outermost atoms, however deep those lie. Each is within a sphere whose radius is about 0.4 of its atom's shortest bond, so a change in that bond at the face changes the value by that alone.", "The cut breaks 12.6 Sr–O (2.39 to 2.46 Å) bonds per nm², for the two new faces together.", "The slab is bare and stoichiometric. A learned potential (PET-OMat) chose its cut and starting positions, from which r²SCAN+U relaxed it, with its middle held. A reconstruction may have been missed.", "The remaining notes are on the crystal's structure and ground state.", "The gap in r²SCAN+U may be too narrow, but a U on Mo or W can also open a gap in a crystal that is really a metal.", "r²SCAN+U can choose the wrong magnetic order, or give one to a crystal that really has none.", "A U can give moments to a compound with one d electron that really has none, as it does the metal SrVO₃, and VO₂, whose ions really pair.", "With a U, an order of the d orbitals can distort a crystal far more than it really does."], "caution": "Some of these results are doubtful; see the notes after them.", "structure": {"cell": {"a": 5.594, "b": 5.672, "c": 6.946, "beta": 113.46}, "sites": [["Sr", "2m", 0.3542, 0, 0.7046], ["Sr", "2n", 0.1491, 0.5, 0.2939], ["Sc", "1a", 0, 0, 0], ["Mo", "1e", 0.5, 0.5, 0], ["O", "2m", 0.1695, 0, 0.3297], ["O", "2n", 0.3419, 0.5, 0.6805], ["O", "4o", 0.2574, 0.2566, 0.9963]], "relaxed_in": "r²SCAN+U (U = 2.7 eV on Mo)", "starting_structure": "a guess, made by putting other elements into another crystal's structure, and relaxing or resizing it with learned potentials", "slab": {"atoms": 56, "thickness_A": 25.5, "surface_cell": {"a": 5.59, "b": 5.67, "gamma": 90.0}}}, "values": {"surface_energy_J_per_m2": 0.79, "ionisation_energy_eV": 2.92, "electron_affinity_eV": 2.16, "ionisation_energy_hse06_eV": 2.95, "electron_affinity_hse06_eV": 1.88, "gap_at_face_eV": 0.25, "filled_surface_states_above_valence_top_eV": 0.5, "tensile_surface_stress_averaged_over_directions_N_per_m": 0.2, "outer_atoms_move_out_from_slab_middle_A": {"O": -0.05}, "moment_within_spheres_of_topmost_atoms_μB": {"Mo": 0.52}, "their_moment_within_spheres_in_the_crystal_μB": {"Mo": 0.52}}, "ground_state": {"method": "r²SCAN+U", "program": "dft", "energy_above_hull_meV_per_atom": 7, "magnetic_order": "antiferromagnetic", "kind_of_order_is_decided_in_this_method": false}, "notes_on_the_results": {"notes": ["Those differ slightly, which adds to the error of any difference between the runs, and can by itself fail a check.", "In HSE06 the crystal and the slab may have their open shells in different states, so its band edges are less sure.", "The surface stress isn't converged with thickness: a thinner slab gives 0.5 N/m.", "In the slab's middle, the orbitals that have a U started from the crystal's own filling. Near its faces they went on from a thinner slab's, which had started from that too. The free atoms were slightly shaken. Some or all of the outer Mo ions ended in another filling than the crystal's. The outer ions' other fillings weren't searched, and one may lie lower.", "The remaining notes are on the crystal's structure and ground state.", "The crystal's structure is within 0.1 Å of space group Cmmm.", "The crystal's relaxation began in space group Cmmm with 14 atoms in the primitive cell, and didn't keep that symmetry.", "The magnetic order is undecided, since the lowest states are too close to rank with confidence.", "The gap depends on the order: in r²SCAN+U and on the same k-points, another state, with a net moment of 1.0 μB per formula unit, has a gap that is 0.11 eV narrower."]}, "run_times": {"this_property": ["The learned potential PET-OMat, first guess at the structure, which DFT may not use (28 atoms): 8 s on 4 vCPUs (Intel Xeon).", "The learned potential PET-OMat, screening and relaxations of candidate slabs, 5 runs: from 95 s (at most 96 atoms, 1 face) to 8.0 min (at most 96 atoms, 9 faces) on 16 vCPUs (AMD EPYC), summing to 22 min.", "r²SCAN+U relaxation in a fixed cell, 9 runs (spin-polarised): from 74 s (28 atoms, 16 k-points, cell with vacuum, 7 steps) to 33 min (140 atoms, 6 k-points, cell with vacuum, 23 steps) on 16 vCPUs (AMD EPYC), summing to 87 min.", "r²SCAN+U single point, 15 runs (spin-polarised): from 20 s (28 atoms, 9 k-points, cell with vacuum) to 32 min (84 atoms, 50 k-points, cell with vacuum) on 16 vCPUs (AMD EPYC), summing to 96 min.", "r²SCAN+U single point with band energies, 4 runs (spin-polarised): from 21 s (28 atoms, 60 k-points, bands at 1 k-point) to 18 min (140 atoms, 12 k-points, bands at 17 k-points, cell with vacuum) on 16 vCPUs (AMD EPYC), summing to 42 min.", "r²SCAN+U single point with band energies (28 atoms, 18 k-points, bands at 1 k-point, spin-polarised): 18 s on 4 vCPUs (AMD EPYC).", "HSE06 single point with band energies, 2 runs (28 atoms, 18 k-points, bands at 2 k-points, spin-polarised): 63 to 74 s each on 16 vCPUs (AMD EPYC).", "PBEsol+U single point, 2 runs (28 atoms, 8 k-points, spin-polarised): 14 to 16 s each on 4 vCPUs (AMD EPYC).", "PBEsol+U search for the lowest filling of the orbitals (28 atoms, 8 k-points, spin-polarised, light settings): 99 s on 4 vCPUs (AMD EPYC).", "HSE06 single point (28 atoms, 9 k-points, spin-polarised, cell with vacuum): 62 min on 16 vCPUs (AMD EPYC).", "r²SCAN+U single point, with its SCF unconverged (84 atoms, 18 k-points, spin-polarised, cell with vacuum): 25 min on 32 vCPUs (AMD EPYC).", "r²SCAN+U single point, out of memory (84 atoms, 18 k-points, spin-polarised, cell with vacuum): 7 s on 32 vCPUs (AMD EPYC).", "r²SCAN+U single point (84 atoms, 18 k-points, spin-polarised, cell with vacuum): 41 min on 32 vCPUs (AMD EPYC).", "Together these used 118 vCPU-hours.", "These runs were for 5 cuts of its faces together."]}}